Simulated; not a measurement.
{"formula": "Mo2SbS2", "space_group": "P2_1/m", "property": "pair of antisites", "of": {"defect": "Mo and Sb on each other's sites", "charge": 0}, "method": {"name": "r²SCAN supercell, relaxed in a fixed cell", "program": "dft", "known_error": "It wasn't checked against measurement; in our tests larger cells changed it by up to 0.52 eV, and may change it by more where the two atoms aren't neighbours or leave their sites."}, "notes": ["Two nearby atoms of unlike elements, from among Mo and Sb, were exchanged in a supercell of 60 atoms that repeats every 10.0 Å, and all atoms were relaxed in the fixed cell.", "An element's sites are numbered in the order in which the structure lists them.", "The values leave out spin–orbit coupling."], "structure": {"cell": {"a": 6.558, "b": 3.203, "c": 9.496, "beta": 105.7}, "sites": [["Mo", "2e", 0.1032, 0.25, 0.1128], ["Mo", "2e", 0.3397, 0.25, 0.5209], ["Sb", "2e", 0.0016, 0.25, 0.6611], ["S", "2e", 0.4723, 0.25, 0.3113], ["S", "2e", 0.7356, 0.25, 0.0056]], "relaxed_in": "r²SCAN", "starting_structure": "a measured one from the Crystallography Open Database"}, "values": {"energy_to_exchange_two_nearby_atoms_eV": 5.46}, "ground_state": {"method": "r²SCAN", "program": "dft", "energy_above_hull_meV_per_atom": 0, "magnetic_order": "none"}, "notes_on_the_results": {"notes": ["The cheapest pair is Mo2–Sb (2.88 Å), whose exchange takes 5.46 eV.", "The mean distance to the atoms that were nearest to each site goes from 2.36 to 2.76 Å with Sb on Mo2's site (3 S, which end at 2.49 to 3.28 Å) and from 2.99 to 2.81 Å with Mo on Sb's site (4 Mo and 3 Sb, which end at 2.71 to 2.94 Å). Those atoms are each site's nearest before the swap, and needn't be so afterwards. The only distance that shortens by 0.4 Å or more, to under 3.6 Å, is S–S, from 3.76 to 3.27 Å.", "A learned potential (PET-OMat) gave DFT its first guesses, and found no other low minimum by pushing the atoms around this pair, leaving aside any in which it goes back. Also relaxed: Mo1–Sb (2.91 Å), 0.41 eV higher; Mo2–Sb (2.91 Å), 0.72 eV higher. That comparison is only on the relaxation's coarser k-points."]}, "run_times": {"this_property": ["The learned potential PET-OMat, relaxations of a supercell with an antisite pair (60 atoms, 3 defect positions): 58 s on 16 vCPUs (AMD EPYC).", "r²SCAN relaxation in a fixed cell, 5 runs (60 atoms, 16 k-points): from 42 s (5 steps) to 5.1 min (spin-polarised, 6 steps) on 16 vCPUs (AMD EPYC), summing to 10 min.", "r²SCAN single point, 7 runs: from 29 s (10 atoms, 900 k-points) to 3.0 min (60 atoms, 16 k-points, spin-polarised) on 16 vCPUs, summing to 12 min.", "r²SCAN single point (10 atoms, 96 k-points): 11 s on 4 vCPUs (AMD EPYC).", "Together these used 6.4 vCPU-hours.", "Its runs, timed or not, include those on the perfect crystal."]}}